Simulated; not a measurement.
{"formula": "Hf3SnO8", "space_group": "P2", "property": "lattice thermal conductivity", "of": {"temperature_K": 600}, "method": {"name": "the phonons' Boltzmann equation with three-phonon, four-phonon and isotope scattering, and wave-like tunnelling between branches, on forces from r²SCAN", "program": "The DFT code, phono3py 4.13 and FourPhonon 1.3, with our own scripts for the force constants", "known_error": "In our test of r²SCAN near 300 K on 44 crystals that are bonded in three dimensions, it lay typically 13% above single crystals' measured values and 50% above polycrystals', and one in ten was off by a factor of 2."}, "notes": ["The crystal is taken as perfectly ordered, and any mixing of its elements on one kind of site, as in a solid solution, would usually lower the conductivity, and greatly if their masses differ widely.", "The conductivity is a mean over directions, for the perfect lattice as it is at 0 K, whether or not that survives to this temperature.", "The force constants were fitted to the forces in 142 randomly displaced supercells, with Born charges found by perturbation theory with r²SCAN.", "The strongest bonds set the cubic forces' share, which says little of a loosely held atom.", "The carriers' medians are weighted by the heat that each mode carries, and that of the free path needn't be the product of the other two. These medians follow whichever modes still carry the heat, so more scattering can raise them.", "Branches are counted from the lowest at each wavevector.", "The phonons' mesh has 729 wavevectors, and a listed mode's share of the heat is that of all its equivalent wavevectors together. The modes nearest Γ also stand for the longer waves that the mesh misses, so their shares, and those of the lowest frequencies, depend on the mesh.", "Tunnelling between branches is in the conductivity, and is left out of the shares of the heat and of the medians.", "The grains' walls are taken to scatter every phonon. The values by axis within one grain have the bulk crystal's tunnelling.", "An element's sites are numbered in the order in which the structure lists them.", "Wavevectors q are in the reciprocal axes of the conventional cell.", "The values leave out spin–orbit coupling.", "The remaining notes are on the crystal's structure and ground state.", "The gap in r²SCAN is typically 20 to 30% too narrow, by our tests."], "structure": {"cell": {"a": 4.882, "b": 5.728, "c": 5.217, "beta": 90.51}, "sites": [["Hf", "1a", 0, 0, 0], ["Hf", "1b", 0, 0.6424, 0.5], ["Hf", "1c", 0.5, 0.4998, 0], ["Sn", "1d", 0.5, 0.1474, 0.5], ["O", "2e", 0.2208, 0.7115, 0.83], ["O", "2e", 0.231, 0.9239, 0.329], ["O", "2e", 0.2729, 0.4225, 0.3251], ["O", "2e", 0.2752, 0.2105, 0.8249]], "relaxed_in": "r²SCAN", "starting_structure": "a calculated one from the Materials Project"}, "values": {"conductivity_W_per_m_K": 5.5, "conductivity_by_axis_W_per_m_K": {"a": 6.2, "b": 4.2, "c": 6.2}, "isotopically_pure_conductivity_W_per_m_K": 5.6, "conductivity_in_100_nm_grains_W_per_m_K": 4.1, "conductivity_by_axis_within_one_100_nm_grain_W_per_m_K": {"a": 4.5, "b": 3.1, "c": 4.7}, "frequency_below_which_heat_is_carried_in_100_nm_grains_cm-1": {"50%": 80, "90%": 301}, "percent_of_heat_by_the_lowest_three_branches_in_100_nm_grains": 61, "lattice_thermal_diffusivity_mm2_per_s": 1.8, "isochoric_heat_capacity_MJ_per_m3_K": 3.15, "heat_carriers": {"median_free_path_nm": 25, "median_speed_km_per_s": 2.6, "median_lifetime_ps": 8.4, "percent_of_heat_capacity_that_carries_half_the_heat": 0.88}, "frequency_below_which_heat_is_carried_cm-1": {"50%": 63, "90%": 263}, "percent_of_heat_by_frequency_cm-1": {"0 to 50": 37, "50 to 100": 34, "100 to 150": 10, "150 to 200": 5, "200 to 250": 3, "250 to 300": 3, "300 to 350": 3, "over 350": 5}, "percent_of_heat_by_branch": {"1": 26, "2": 24, "3": 22, "4": 2, "5": 3, "6": 3, "7 to 36": 21}, "modes_that_carry_the_most_heat": [{"branch": 3, "at": "q = (1/9, 0, 0)", "equivalent_wavevectors": 2, "frequency_cm-1": 44, "speed_km_per_s": 5.7, "lifetime_ps": 34, "percent_of_heat": 3.6}, {"branch": 2, "at": "q = (0, 0, 1/9)", "equivalent_wavevectors": 2, "frequency_cm-1": 24, "speed_km_per_s": 3.3, "lifetime_ps": 79, "percent_of_heat": 2.5}, {"branch": 3, "at": "q = (0, 0, 1/9)", "equivalent_wavevectors": 2, "frequency_cm-1": 41, "speed_km_per_s": 5.5, "lifetime_ps": 25, "percent_of_heat": 2.2}, {"branch": 1, "at": "q = (0, 1/9, 1/9)", "equivalent_wavevectors": 4, "frequency_cm-1": 31, "speed_km_per_s": 3.2, "lifetime_ps": 43, "percent_of_heat": 2.1}, {"branch": 3, "at": "q = (0, 1/9, 0)", "equivalent_wavevectors": 2, "frequency_cm-1": 35, "speed_km_per_s": 5.3, "lifetime_ps": 28, "percent_of_heat": 2.0}, {"branch": 1, "at": "q = (1/9, 0, 0)", "equivalent_wavevectors": 2, "frequency_cm-1": 25, "speed_km_per_s": 3.5, "lifetime_ps": 42, "percent_of_heat": 1.6}, {"branch": 3, "at": "q = (1/9, 1/9, 0)", "equivalent_wavevectors": 4, "frequency_cm-1": 60, "speed_km_per_s": 5.6, "lifetime_ps": 10, "percent_of_heat": 1.6}, {"branch": 2, "at": "q = (1/9, 1/9, 0)", "equivalent_wavevectors": 4, "frequency_cm-1": 31, "speed_km_per_s": 3.0, "lifetime_ps": 34, "percent_of_heat": 1.6}], "heat_capacity_weighted_anharmonic_linewidth_percent_of_frequency": 3.0, "cubic_forces_at_classical_thermal_displacements_percent_of_harmonic": 19, "four_phonon_percent_of_heat_carrying_phonons_scattering": 6, "tunnelling_percent_of_conductivity": 10}, "ground_state": {"method": "r²SCAN", "program": "dft", "energy_above_hull_meV_per_atom": 34, "magnetic_order": "none"}, "notes_on_the_results": {"notes": ["The conductivity would be 6% higher without four-phonon scattering, and unchanged in the relaxation-time approximation.", "Our own correction for the longest sound waves, which phono3py's mesh samples poorly, gives 12% of the conductivity.", "Tunnelling isn't calculated again for the mean values without four-phonon scattering, with one isotope of each element and in grains, but is held at 0.54 W/(m K).", "By the fitted force constants, the lowest optical mode at Γ is 109 cm⁻¹, moving the atoms mostly along b, with 82% of its kinetic energy on Hf (38% on Hf2 and 27% on Hf3) and 12% on Sn; and the lowest mode of the waves that double the cell, at q = (1/2, 1/2, 0), is 62 cm⁻¹, with 83% of its kinetic energy on Hf (32% on Hf2 and 31% on Hf1).", "A separate calculation of its harmonic spectrum, by frozen waves, found no imaginary mode at its own wavevectors."]}, "run_times": {"this_property": ["Drawing of randomly displaced supercells: 2 s on 4 vCPUs (AMD EPYC).", "r²SCAN single point, 40 runs: from 11 s (60 atoms, 9 k-points) to 32 s (60 atoms, 12 k-points) on 16 vCPUs (AMD EPYC), summing to 11 min.", "r²SCAN single point, 106 runs: from 14 s (36 atoms, 6 k-points) to 49 s (60 atoms, 6 k-points) on 4 vCPUs (AMD EPYC), summing to 48 min.", "r²SCAN DFPT permittivity and Born charges with their ground state (12 atoms, 72 k-points, further k-points of its own for the field's response): 1.8 min on 4 vCPUs (AMD EPYC 7R43).", "phono3py and FourPhonon, phonon Boltzmann transport with three-phonon scattering and randomly sampled four-phonon processes, after a fit of force constants to given forces (12 atoms, 729 three-phonon q-points): 8.4 min on 16 vCPUs (AMD EPYC).", "Together these used 8.5 vCPU-hours."]}}